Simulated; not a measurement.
{"formula": "YZrGa", "space_group": "I4/mmm", "property": "electric field gradients and quadrupole couplings", "method": {"name": "r²SCAN", "program": "dft", "known_error": "In our tests on 74 crystals, none a known magnet or with a U, 83 quadrupole couplings lay typically 10% from the measured ones, but small ones can be far off, and in four salts with nearly degenerate d orbitals Fe's Mössbauer splittings were mostly 1.6 to 3 times too large."}, "notes": ["The gradients are for atoms at rest. Vzz is the tensor's principal value of largest size. A coupling is the size of eQVzz/h, for the isotope's tabulated quadrupole moment Q (Stone, IAEA, INDC(NDS)-0833, 2021).", "The gradients are those of the magnetic state, whose order, uneven filling of the orbitals or slight distortion can give a site a gradient or an asymmetry that the structure's symmetry forbids. Where it makes a site's atoms differ, the largest is given. An NQR line leaves out the hyperfine field of that order, which would split it."], "caution": "Some of these results are doubtful; see the notes after them.", "structure": {"cell": {"a": 4.231, "c": 15.926}, "sites": [["Y", "4e", 0, 0, 0.1773], ["Zr", "4c", 0, 0.5, 0], ["Ga", "4e", 0, 0, 0.3721]], "relaxed_in": "r²SCAN", "starting_structure": "a calculated one from the Alexandria database"}, "values": {"sites": {"Y": {"Vzz_1e21_V_per_m2": -2.05, "asymmetry": 0.0}, "Zr": {"Vzz_1e21_V_per_m2": 9.5, "asymmetry": 0.67, "isotope": "91Zr", "quadrupole_coupling_size_MHz": 40.4, "highest_NQR_line_MHz": 11.3}, "Ga": {"Vzz_1e21_V_per_m2": -3.02, "asymmetry": 0.0, "Vzz_axis": "along c (towards a neighbouring Y)", "isotope": "69Ga", "quadrupole_coupling_size_MHz": 12.5, "highest_NQR_line_MHz": 6.25}}}, "ground_state": {"method": "r²SCAN", "program": "dft", "energy_above_hull_meV_per_atom": 17, "magnetic_order": "ferrimagnetic", "kind_of_order_is_decided_in_this_method": false}, "notes_on_the_results": {"notes": ["By Löwdin's projections, Ga's p orbital along the axis of Vzz holds 0.98 electrons, and the two across it 0.90 each on average. These counts move charge from anions to cations, so they compare only between sites with like neighbours, and to about 0.03 electron. In our tests an imbalance of under 0.2 electron followed the gradient poorly.", "At Y and Zr, a coarser mesh of k-points may change the gradient by up to a quarter, or by 0.04 × 10²¹ V/m² where it is small.", "The remaining notes are on the crystal's structure and ground state.", "The magnetic order is undecided, since the lowest states are too close to rank with confidence. DFT often gives a metal weak moments that the real one lacks, so this one's may not be real."]}, "run_times": {"this_property": ["r²SCAN single point with electric field gradients, 2 runs (6 atoms, spin-polarised): 30 s (1,600 k-points) and 55 s (3,087 k-points) on 16 vCPUs (AMD EPYC).", "r²SCAN single point (6 atoms, 576 k-points, spin-polarised): 54 s on 4 vCPUs (AMD EPYC).", "Together these used 26 vCPU-minutes."]}}